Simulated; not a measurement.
{"film": "MoSi2", "face": "tetragonal MoSi₂(112)", "precursor": "MoO2Cl2", "co_reactants": ["SiH3Cl"], "about": "A calculated cycle of thermal atomic layer deposition (ALD), in growth on one face of the film itself, so it says nothing of nucleation on another material. Its values are calculated, and use a measurement only where they say so. The precursor and the process may never have been tried, and volatility wasn't calculated. * marks an adsorbed species, (g) a gas and (s) a solid. Formulas show which atoms are joined, and no multiple bonds.", "caveat": "In rev-vdW-DF2's tests of this slab with Cl, CO and an adatom, a finer k-mesh than the energies' moved an energy of adsorption by up to 0.02 eV (1.8%), a wider cell (where the site was the same) by 0.03 eV (2.3%), and more held layers by 0.09 eV (7.4%), where the percentages are of those energies' mean size. Its outer atoms shift off their symmetric places, in patterns that lie within 0.02 eV a cell of one another. The film is taken to be this form of the crystal, though it may grow in another, or be amorphous.", "series": ["Thermal ALD on tetragonal MoSi₂(112) with SiH3Cl, in which the metal's precursor changes", "Thermal ALD on tetragonal MoSi₂(112) from MoO2Cl2, in which the co-reactant changes", "Thermal ALD from MoO2Cl2 and SiH3Cl, in which the film or its face changes"], "conditions": "MoO2Cl2 at 10 Pa for 2 s, then SiH3Cl at 100 Pa for 10 s, each followed by 5 s in vacuum.", "method": {"slab": "The slab was cut from the crystal at rev-vdW-DF2's lattice (a = 3.215, c = 7.867 Å), and is 8.3 Å thick, with its lowest 57% of atoms held and Si outermost. In rev-vdW-DF2 it had the lowest surface energy of 19 endings of 9 low-index faces that aren't polar, each in its smallest cell, at chemical potentials midway between those of the film's equilibria with its two neighbouring solids.", "dft": "Plane-wave PAW DFT in our DFT code. Each adsorbed fragment and each step was calculated alone on a slab about 11 to 14 Å wide. Learned potentials proposed poses and paths, and rev-vdW-DF2 gave the structures and the adsorbates' harmonic vibrations. r²SCAN+rVV10, optB88-vdW and RPBE are single points on those. optB88-vdW is close kin to rev-vdW-DF2, so their agreement shows little. RPBE has no dispersion, and can leave a molecule unbound on those structures, which acts as a false barrier to its landing, so its kinetics means little for bulky precursors.", "network": "The steps were listed by rule: the loss of each ligand, the scissions of small fragments, chosen transfers of H and of ligands, and the ways to volatile products. A step outside that list may be faster. A metal complex or silane that any of our cycles doses is taken only in the pose in which it lands, even where a step makes it on the face. Some have a form that is lower by 0.2 to about 2 eV, so such a step can be far too slow.", "rates": "Harmonic transition-state theory, on the adsorbates' own modes less a saddle's lowest, with those under 50 cm⁻¹ raised to that, and ideal gases with their full entropy. There's no tunnelling, and equivalent paths count once. Diffusion and a molecule's landing in its adsorbed state are assumed to have no barrier. An atom joins or leaves a solid, with no barrier, as a bare adatom. On a flat face a lone one usually lies well above the solid, so the last ligand may leave more easily at a real step or island. A metal atom can also do so with one of the face's O, as at a kink, and in a further run with one halogen. Either can give etching, which may or may not be real. Where DFT's layers of a compound film's own elements, or of Al or Zn, gather into islands, atoms also pass straight between those and the solids, which can speed etching as well as growth, though a step's values are a lone adatom's. Other atoms first have to leave theirs.", "simulation": "Our own mean-field rate equations, with 15 sites a nm² and nothing fitted to measurements, ran from the clean face for up to 100 cycles. Residues can go on building up for thousands, so even a growth that isn't marked as still changing may later fall, or stop. By-products never return, one with a metal, Si or B but no C or H leaves no faster than its vapour pressure in that functional allows (where it isn't also a reactant, and the calculated solids and 100 Pa of O2 can make it up; RPBE's is often many powers of ten above the others', and can give false etching), and the face keeps its structure. In a cycle, residues stay on top and block the face, and a solid that their chemical potentials favour is only noted. The precursor was also run by itself, on the steps that all its cycles on this face share, and once more with its metal's carbides, nitrides, oxides and phosphides free to grow and one atomic layer of the film within reach. Any carbon of its own can also become graphite, with no barrier, in a third such run, and in no other. In those three its own O, and its N except on a nitride, are crowded as its other fragments are. No other solid has a surface of its own, so the model can miss the growth of an oxide that ends a real window. The cycles ended sooner only where they repeated exactly, or were very slow to integrate. Any others are marked as still changing if their deposit varied by over 5% plus 0.005 atoms a nm² in the last 30, unless they swing. A swing's mean can depend on the time steps. The metal and each calculated compound of the film's two elements can grow, with no barrier to nucleation or to mixing, though a bare metal atom reaches a compound only through its pure solid, and one atomic layer of the earlier film can react in each cycle, or in the whole of a reactant's run by itself. Many windows rest on that depth. Si or B that nothing takes up stays adsorbed, so its dose limits itself by assumption. Bare foreign adatoms that are under 1e-20 a site name no solid, unless the face also holds islands of them, or bare carbon chains.", "crowding": "A fragment's binding weakens as in DFT's layers of it, or of one with the same two or more atoms other than H, and steeply beyond the densest, which a small cell can make too sharp for a large ligand. Any other, and NH3, is raised by the layer's spreading pressure times its van der Waals footprint, and if it's volatile by at most its binding. Any attraction in DFT's layers is left out, unless single atoms gather into islands. A gas with a calculated vapour pressure counts as volatile above 1e-4 Pa, a sharp switch that can itself start or stop the growth. Only this cycle's own layers lend their curves, so another cycle on this face may crowd the same fragment differently. A molecule that may lie on top of the layer takes almost no room, so one that evaporates slowly can pile up past a layer. A metal complex's saddle is raised as its reactants are, and any other by the mean of its two sides. There are no hydrogen bonds between unlike species, so NH3 and H2O are hindered too much. In 5678 of our rev-vdW-DF2 calculations of a fragment or a saddle in a layer of another, made after this rule was chosen, the mean rise was 0.52 eV, and 0.80 eV by this rule, whose mean error was 0.50 eV (77% of the rises' mean size). 40% of those layers were of O, CO, Cl or F, and 75% on pure metals. A full layer can jam, since a step's products need their whole size in it, which can give a false lack of growth. Growth can be very sensitive to those sizes: making one residue 7% smaller cut one cycle's a hundredfold, and giving fragments that differ only in H their own sizes, in place of one, moved some onsets by over 200 K, in several functionals alike. The model also assumes that H crowds only H, that bare metal atoms crowd only each other, that a co-reactant's own O, N, halogen, Si, B, Al or Zn species crowd only each other (but for O beside a halide or oxide precursor), and that all the rest crowd each other. In DFT's layers those groups do crowd each other. The assumption stands in for a real layer's defects and for reactions on top of it, so the groups' amounts can add up to more than a real face holds. One further run has a single group."}, "checks_against_measurements": ["This model missed our pass mark against published processes (70% of each outcome right, and temperatures within 50 K, better than guessing their median and 75% in order). So did an earlier version, whose cases guided its changes. It ran at its own doses, on flat faces, and is fitted to no case, but wasn't built blind to any. Growth counted, self-limited or not, at any temperature that the paper tried, unless one foreign solid stayed favoured. The figures are rev-vdW-DF2's. Its new cases are too few for a pass. Of 6 processes that grew the metal, it grew it in 3, but all of those are just old cases with one more dose. In 6 that grew an oxide or a nitride, it grew no metal, but nothing else either. For 7 precursors, its temperatures of decomposition were a mean 219 K from the published ones (42% of the absolute temperature; +162 K with its sign), or 120 K (23%; +40 K) if their carbon can become graphite, against 85 K for guessing their median. Many of the published ones are only upper bounds, and one is disputed. On the old cases, which are no test of the changes, it grew the metal in 19 of the 24 that did (RPBE in 4, and rev-vdW-DF2 in 2 if every adsorbate crowds every other), and wrongly in 3 of the 11 that didn't. It was off by 78 K (16%; +58 K) in 18 lowest reported temperatures of growth, against 47 K for guessing, and by 267 K (50%; +255 K) in 8 of decomposition, or 126 K (24%; +37 K) with graphite, against 86 K. Temperatures outside 50 to 650 °C count as those ends, and without graphite 9 of the 15 precursors didn't decompose below 650 °C. Most of the processes that grew the metal burn the ligands of Ru, Rh or Ir, and none confirms the model's growth from a chloride, or of a silicide or an aluminide.", "Against the tabulated enthalpies of 26 whole reactions of 12 precursors (halides, carbonyls and RuO₄), for each molecule of precursor, the mean absolute error was 1.57 eV (47% of the mean size) in rev-vdW-DF2, 1.59 (47%) in r²SCAN+rVV10, 1.94 (57%) in optB88-vdW and 1.76 (52%) in RPBE. Every one was too far uphill in every method, so the methods' spread doesn't show this error. VASP repeated three of them in all but RPBE, and was a further 0.05 to 0.36 eV uphill (2% to 13% of the error). In rev-vdW-DF2, 93 differences between them of over 0.3 eV (5.1 on average) were 15% off, and 95% had the right sign. So rev-vdW-DF2 missed our pass mark (0.5 eV and 15%). For 3 that burn two precursors' ligands, the mean absolute error was 5.53 eV (8.9% of the mean size) in rev-vdW-DF2, 4.46 (7.1%) in r²SCAN+rVV10, 5.67 (9.1%) in optB88-vdW and 4.88 (7.8%) in RPBE. So rev-vdW-DF2 missed our pass mark (the same).", "Against 15 barriers of small molecules on Ru, Rh, Ir and NiAl, derived from measurements (three are those of functionals that match molecular beams, one of them RPBE), the mean absolute error was 0.41 eV (46% of the mean size) in rev-vdW-DF2, 0.50 (55%) in r²SCAN+rVV10, 0.35 (39%) in optB88-vdW and 0.16 (18%) in RPBE. On average rev-vdW-DF2 put the 7 from the gas 0.56 eV (77%) too low, the 5 splittings on the surface 0.29 eV (31%) too low and the 3 recombinations 0.28 eV (22%) too high. In rev-vdW-DF2, 29 differences between them of over 0.2 eV (0.87 on average) were 58% off, and 86% had the right sign. So rev-vdW-DF2 missed our pass mark (0.2 eV and 25%, with differences under 50% off and 85% right in sign). RPBE met it. Trends between faces are barely tested. No measured case had a halogen, a precursor or a large ligand, or was on Mo or a silicide.", "Against 9 binding energies of H, O and small molecules on Ru, Rh and Ir, derived from measurements, the mean absolute error was 0.33 eV (29% of the mean size) in rev-vdW-DF2, 0.49 (43%) in r²SCAN+rVV10, 0.33 (29%) in optB88-vdW and 0.29 (25%) in RPBE. In rev-vdW-DF2, all of them were too strong. RPBE's error is mostly that of NH₃ and two alkanes, which it binds too weakly or not at all. In rev-vdW-DF2, 7 differences between them of over 0.2 eV (0.61 on average) were 25% off, and 100% had the right sign. So rev-vdW-DF2 missed our pass mark (0.2 eV and 25%, with differences under 50% off and 85% right in sign). Trends between faces are barely tested. No measured case had a halogen, a precursor or a large ligand, or was on Mo or a compound."], "this_network": {"fragments": 48, "steps": {"with a saddle": 67, "with no saddle on their lowest proposed path": 4, "with an estimated top": 3, "dropped, since a fragment of theirs falls apart by itself": 1, "left out for want of a value": 1}, "layers": 9, "left_out": ["MoO(OH)Cl2* + H* → MoOCl2* + H2O*"]}, "how_steps_are_given": "Each functional's list is the reaction energy and the barrier (electronic, in eV), and log10 of the rate constant per second at 200, 300 and 400 °C. All are for the bare face, and count from reactants that lie apart, so crowding changes them. A rate is the constant times each reactant's coverage, and a landing's is for one site at its dose's pressure. The bonds and the prefactor are rev-vdW-DF2's, and the prefactor goes with the electronic barrier at 300 °C. The lists of fastest steps rank only scissions, chosen transfers and desorption, and not additions or most other reverse steps, which may be faster.", "cycle": {"simulation": "rev-vdW-DF2's at 575 °C", "outcome": "self-limited growth, with solid SiO2 favoured", "its last cycle's balance for each Mo atom, to two figures, without traces but with side reactions, which an endless supply of gas can make huge": "1.2 MoO2Cl2(g) + 8.1 SiH3Cl(g) → MoSi2(s) + 0.1 MoOCl2(g) + 0.074 MoO2Cl(g) + 4 SiCl2(g) + 2.1 SiO(g) + 11 H2(g) + 2.2 HCl(g)", "route": "One closed route along that cycle's net flows, for one unit of MoSi2. Others run beside it, so its net reaction needn't be the balance.", "net": {"reaction": "MoO2Cl2(g) + 5 SiH3Cl(g) → MoSi2(s) + SiCl2(g) + 2 SiO(g) + 5 H2(g) + 5 HCl(g)", "electronic energy, and free energy at 200, 300 and 400 °C with each gas at 1 bar, in eV": {"rev-vdW-DF2": [4.89, 0.57, -0.25, -1.08], "r²SCAN+rVV10": [6.02, 1.7, 0.88, 0.05], "optB88-vdW": [5.6, 1.29, 0.46, -0.37], "RPBE": [5.39, 1.07, 0.25, -0.59]}, "agreement": "The functionals disagree on the sign at 300 °C, where they differ by up to 1.13 eV, or 246% of its mean size.", "by_other_methods": {"about": "Enthalpy at 298 K, partly from measurement. The gases and the solid's free atoms are in each method, in Gaussians, with rev-vdW-DF2's vibrations. The atoms condense by their elements' measured enthalpies of sublimation (CRC Handbook, 2000), and a compound forms from its elements in rev-vdW-DF2. It has no spin–orbit coupling, whose lowering of a heavy atom would put deposition further downhill. No rate or simulation uses it. Against the tabulated enthalpies of 12 reductions of gaseous halides and oxides by H₂, the mean absolute error was 0.46 eV (20% of the mean size) in ωB97M-V, 0.55 (23%) in ωB97M(2) and 0.35 (15%) in CCSD(T). So ωB97M-V missed our pass mark (0.5 eV and 15%). On the 26 reactions by which the slabs' methods were checked, the mean absolute error was 0.72 eV (21% of the mean size) in ωB97M-V, 0.85 (25%) in ωB97M(2) and 0.32 (9.4%) in CCSD(T). On the 3 that burn ligands, the mean absolute error was 1.68 eV (2.7% of the mean size) in ωB97M-V, 1.68 (2.7%) in ωB97M(2) and 0.32 (2.1%) in CCSD(T) (on the 1 that gave a value). No scored case had Rh or Ir.", "enthalpy_at_25_°C_eV": {"CCSD(T)": 3.55, "ωB97M-V": 3.29, "ωB97M(2)": 4.14}}}, "doses": [{"dose": "MoO2Cl2", "sum": "MoO2Cl2(g) + 3 Si* → MoSi2(s) + SiCl2(g) + 2 O*", "steps": [{"step": "MoO2Cl2(g) → MoO2Cl2*", "rev-vdW-DF2": [-2.96, 0.0, 3.8, 3.7, 3.7], "r²SCAN+rVV10": [-3.25, 0.0, 3.8, 3.7, 3.7], "optB88-vdW": [-3.02, 0.0, 3.8, 3.7, 3.7], "RPBE": [-1.4, 0.0, 3.8, 3.7, 3.7]}, {"step": "MoO2Cl2* → MoO2Cl* + Cl*", "rev-vdW-DF2": [-1.05, 0.19, 10.9, 11.2, 11.4], "r²SCAN+rVV10": [-1.29, 0.0, 13.0, 13.0, 13.0], "optB88-vdW": [-0.99, 0.22, 10.5, 10.9, 11.2], "RPBE": [-1.35, 0.19, 10.8, 11.1, 11.4], "bonds_at_the_saddle": "Mo–Cl 3.00 Å", "log10_prefactor": 12.8}, {"step": "MoO2Cl* → MoO2* + Cl*", "rev-vdW-DF2": [-0.28, 0.35, 8.7, 9.4, 9.8], "r²SCAN+rVV10": [-0.41, 0.42, 8.0, 8.8, 9.3], "optB88-vdW": [-0.27, 0.36, 8.6, 9.2, 9.7], "RPBE": [-0.44, 0.38, 8.4, 9.1, 9.6], "bonds_at_the_saddle": "Mo–Cl 2.77 Å", "log10_prefactor": 12.4}, {"step": "MoO2* → MoO* + O*", "rev-vdW-DF2": [0.28, 1.18, 0.2, 2.4, 3.9], "r²SCAN+rVV10": [0.42, 1.35, -1.7, 0.8, 2.6], "optB88-vdW": [0.26, 1.17, 0.2, 2.4, 3.9], "RPBE": [0.41, 1.38, -2.0, 0.6, 2.4], "bonds_at_the_saddle": "Mo–O 2.21 Å", "log10_prefactor": 12.7}, {"step": "MoO* → Mo(s) + O*, as at a kink, with no saddle by assumption", "reaction_energy_eV": {"rev-vdW-DF2": -0.27, "r²SCAN+rVV10": -0.16, "optB88-vdW": -0.31, "RPBE": 0.09}}, {"step": "1/2 Mo(s) + Si* → 1/2 MoSi2(s)", "times": "2", "reaction_energy_eV": {"rev-vdW-DF2": -0.72, "r²SCAN+rVV10": -0.85, "optB88-vdW": -0.66, "RPBE": -0.72}}, {"step": "Cl* + Si* → SiCl*", "rev-vdW-DF2": [0.59, 0.89, 3.0, 4.7, 5.8], "r²SCAN+rVV10": [0.56, 1.07, 1.0, 3.0, 4.4], "optB88-vdW": [0.61, 0.84, 3.6, 5.1, 6.2], "RPBE": [0.62, 0.97, 2.2, 4.0, 5.2], "bonds_at_the_saddle": "Si–Cl 2.22 Å", "log10_prefactor": 12.5}, {"step": "SiCl* + Cl* → SiCl2*", "rev-vdW-DF2": [0.26, 0.56, 6.3, 7.3, 8.1], "r²SCAN+rVV10": [0.31, 0.68, 5.0, 6.3, 7.1], "optB88-vdW": [0.18, 0.5, 6.9, 7.8, 8.5], "RPBE": [0.37, 0.69, 4.9, 6.2, 7.1], "bonds_at_the_saddle": "Cl–Si 2.32 Å", "log10_prefactor": 12.2}, {"step": "SiCl2* → SiCl2(g)", "rev-vdW-DF2": [2.14, 2.14, -4.7, -1.0, 1.7], "r²SCAN+rVV10": [2.51, 2.51, -8.7, -4.2, -1.1], "optB88-vdW": [2.11, 2.11, -4.4, -0.7, 1.8], "RPBE": [1.42, 1.42, 3.0, 5.4, 7.0], "log10_prefactor": 17.9}]}, {"dose": "SiH3Cl", "sum": "5 SiH3Cl(g) + 2 O* → 2 SiO(g) + 5 H2(g) + 5 HCl(g) + 3 Si*", "steps": [{"step": "SiH3Cl(g) → SiH3Cl*", "times": "5", "rev-vdW-DF2": [-0.34, 0.0, 5.0, 5.0, 4.9], "r²SCAN+rVV10": [-0.35, 0.0, 5.0, 5.0, 4.9], "optB88-vdW": [-0.4, 0.0, 5.0, 5.0, 4.9], "RPBE": [0.14, 0.14, 1.0, 1.5, 1.9]}, {"step": "SiH3Cl* → SiH2Cl* + H*", "times": "5", "rev-vdW-DF2": [-1.08, 0.33, 8.6, 9.1, 9.4], "r²SCAN+rVV10": [-1.24, 0.36, 8.3, 8.8, 9.2], "optB88-vdW": [-1.08, 0.41, 7.7, 8.3, 8.8], "RPBE": [-1.09, 0.34, 8.5, 8.9, 9.3], "bonds_at_the_saddle": "Si–H 1.61 Å", "log10_prefactor": 12.0}, {"step": "SiH2Cl* → SiHCl* + H*", "times": "5", "note": "Its lowest proposed path had no saddle. Any further barrier is the height of a pose on that path over the lowest one.", "rev-vdW-DF2": [-0.34, 0.4, 7.8, 8.5, 9.0], "r²SCAN+rVV10": [-0.44, 0.35, 8.2, 8.9, 9.3], "optB88-vdW": [-0.26, 0.5, 6.6, 7.5, 8.2], "RPBE": [-0.21, 0.6, 5.6, 6.7, 7.5], "log10_prefactor": 12.0}, {"step": "SiHCl* → SiCl* + H*", "times": "5", "rev-vdW-DF2": [-0.14, 0.6, 6.9, 7.9, 8.7], "r²SCAN+rVV10": [-0.18, 0.69, 5.9, 7.1, 8.0], "optB88-vdW": [-0.06, 0.65, 6.3, 7.5, 8.3], "RPBE": [-0.19, 0.63, 6.5, 7.6, 8.4], "bonds_at_the_saddle": "Si–H 1.98 Å", "log10_prefactor": 13.2}, {"step": "SiCl* + H* → HCl* + Si*", "times": "5", "rev-vdW-DF2": [1.16, 1.51, -1.8, 0.8, 2.7], "r²SCAN+rVV10": [1.39, 1.8, -4.9, -1.7, 0.6], "optB88-vdW": [1.19, 1.54, -2.1, 0.6, 2.6], "RPBE": [1.12, 1.46, -1.3, 1.3, 3.1], "bonds_at_the_saddle": "Si–Cl 2.88 Å, Cl–H 1.61 Å", "log10_prefactor": 14.1}, {"step": "HCl* → HCl(g)", "times": "5", "rev-vdW-DF2": [0.27, 0.27, 11.5, 11.9, 12.1], "r²SCAN+rVV10": [0.29, 0.29, 11.3, 11.7, 12.0], "optB88-vdW": [0.3, 0.3, 11.2, 11.6, 11.9], "RPBE": [-0.01, 0.0, 13.0, 13.1, 13.1], "log10_prefactor": 14.2}, {"step": "Si* + O* → SiO*", "times": "2", "rev-vdW-DF2": [-0.06, 0.78, 4.6, 6.1, 7.1], "r²SCAN+rVV10": [-0.08, 0.9, 3.3, 4.9, 6.1], "optB88-vdW": [-0.05, 0.71, 5.3, 6.6, 7.6], "RPBE": [-0.17, 0.78, 4.5, 6.0, 7.0], "bonds_at_the_saddle": "O–Si 2.95 Å", "log10_prefactor": 12.9}, {"step": "SiO* → SiO(g)", "times": "2", "rev-vdW-DF2": [2.44, 2.44, -9.0, -4.6, -1.5], "r²SCAN+rVV10": [2.8, 2.8, -12.8, -7.7, -4.2], "optB88-vdW": [2.32, 2.32, -7.7, -3.5, -0.6], "RPBE": [1.97, 1.97, -4.0, -0.4, 2.0], "log10_prefactor": 16.9}, {"step": "2 H* → H2*", "times": "5", "rev-vdW-DF2": [0.98, 1.68, -3.9, -0.9, 1.2], "r²SCAN+rVV10": [1.19, 1.86, -5.8, -2.5, -0.1], "optB88-vdW": [1.0, 1.76, -4.7, -1.6, 0.6], "RPBE": [0.97, 1.75, -4.6, -1.5, 0.7], "bonds_at_the_saddle": "H–H 0.95 Å", "log10_prefactor": 13.8}, {"step": "H2* → H2(g)", "times": "5", "rev-vdW-DF2": [0.06, 0.06, 11.5, 11.4, 11.4], "r²SCAN+rVV10": [0.06, 0.06, 11.5, 11.5, 11.4], "optB88-vdW": [0.08, 0.08, 11.3, 11.3, 11.2], "RPBE": [-0.02, 0.0, 12.3, 12.1, 12.0], "log10_prefactor": 12.0}]}]}, "competing_reactions": {"fastest_steps_of_each_reactant_and_ligand": {"MoO2Cl2*": [{"step": "MoO2Cl2* → MoO2Cl* + Cl*", "values": "as above"}, {"step": "MoO2Cl2* → MoOCl2* + O*", "rev-vdW-DF2": [-0.43, 0.39, 8.9, 9.6, 10.1], "r²SCAN+rVV10": [-0.68, 0.17, 11.2, 11.5, 11.7], "optB88-vdW": [-0.37, 0.47, 8.1, 8.9, 9.5], "RPBE": [-0.33, 0.52, 7.5, 8.4, 9.1], "bonds_at_the_saddle": "Mo–O 2.59 Å", "log10_prefactor": 13.0}, {"step": "MoO2Cl2* + Si* → MoO2Cl* + SiCl*", "rev-vdW-DF2": [-0.47, 0.66, 5.9, 7.1, 8.0], "r²SCAN+rVV10": [-0.73, 0.57, 6.9, 7.9, 8.7], "optB88-vdW": [-0.38, 0.65, 6.0, 7.2, 8.1], "RPBE": [-0.73, 0.55, 7.2, 8.2, 8.9], "bonds_at_the_saddle": "Mo–Cl 2.43 Å, Cl–Si 2.97 Å", "log10_prefactor": 13.0}, {"step": "MoO2Cl2* → MoO2Cl2(g)", "rev-vdW-DF2": [2.96, 2.96, -12.6, -7.3, -3.5], "r²SCAN+rVV10": [3.25, 3.25, -15.6, -9.8, -5.7], "optB88-vdW": [3.02, 3.02, -13.2, -7.8, -4.0], "RPBE": [1.4, 1.4, 4.1, 6.5, 8.2], "log10_prefactor": 18.8}], "SiH3Cl*": [{"step": "SiH3Cl* → SiH3Cl(g)", "rev-vdW-DF2": [0.34, 0.34, 11.9, 12.3, 12.6], "r²SCAN+rVV10": [0.35, 0.35, 11.8, 12.2, 12.5], "optB88-vdW": [0.4, 0.4, 11.3, 11.8, 12.1], "RPBE": [-0.14, 0.0, 13.0, 13.1, 13.1], "log10_prefactor": 15.3}, {"step": "SiH3Cl* → SiH2Cl* + H*", "values": "as above"}, {"step": "SiH3Cl* → SiH3* + Cl*", "rev-vdW-DF2": [-1.19, 0.34, 7.9, 8.5, 8.9], "r²SCAN+rVV10": [-1.32, 0.41, 7.2, 7.9, 8.4], "optB88-vdW": [-1.19, 0.41, 7.2, 7.9, 8.4], "RPBE": [-1.22, 0.52, 6.0, 6.9, 7.6], "bonds_at_the_saddle": "Si–Cl 2.28 Å", "log10_prefactor": 11.5}]}, "the_precursor_alone": {"about": "One dose and purge of the precursor on the clean face at 400 °C, in rev-vdW-DF2's simulation.", "gases_given_off_less_taken_up_per_nm2": {"MoO2Cl2(g)": -8.1, "SiCl2(g)": 5.5, "MoOCl3(g)": 1.6, "MoCl4(g)": 0.04, "MoOCl2(g)": 0.011}, "left_on_each_nm2": {"O*": 14, "SiO*": 0.07}, "one_of_its_routes": "1/15 MoSi2(s) + MoO2Cl2(g) → 2/15 Mo3Si(s) + 2/3 MoOCl3(g) + 4/3 O*", "steps": [{"step": "MoO2Cl2(g) → MoO2Cl2*", "values": "as above"}, {"step": "MoO2Cl2* → MoO2Cl* + Cl*", "values": "as above"}, {"step": "MoO2Cl* → MoOCl* + O*", "rev-vdW-DF2": [-0.12, 0.87, 3.4, 5.0, 6.1], "r²SCAN+rVV10": [-0.14, 1.06, 1.4, 3.4, 4.7], "optB88-vdW": [-0.15, 0.85, 3.6, 5.2, 6.3], "RPBE": [-0.04, 0.99, 2.1, 4.0, 5.2], "bonds_at_the_saddle": "Mo–O 2.22 Å", "log10_prefactor": 12.7}, {"step": "MoOCl* → MoO* + Cl*", "times": "1/3", "rev-vdW-DF2": [0.13, 0.74, 4.8, 6.1, 7.1], "r²SCAN+rVV10": [0.14, 0.86, 3.5, 5.1, 6.2], "optB88-vdW": [0.14, 0.75, 4.7, 6.1, 7.1], "RPBE": [0.02, 0.74, 4.8, 6.1, 7.1], "bonds_at_the_saddle": "Mo–Cl 3.03 Å", "log10_prefactor": 12.7}, {"step": "MoOCl* + Cl* → MoOCl2*", "times": "2/3", "rev-vdW-DF2": [0.75, 0.89, 2.9, 4.5, 5.7], "r²SCAN+rVV10": [0.74, 0.88, 3.0, 4.6, 5.8], "optB88-vdW": [0.78, 0.88, 3.0, 4.6, 5.8], "RPBE": [1.07, 1.1, 0.6, 2.7, 4.1], "bonds_at_the_saddle": "Mo–Cl 3.20 Å", "log10_prefactor": 12.4}, {"step": "MoOCl2* + Cl* → MoOCl3*", "times": "2/3", "rev-vdW-DF2": [0.94, 0.98, 1.9, 3.7, 5.0], "r²SCAN+rVV10": [1.12, 1.14, 0.1, 2.2, 3.7], "optB88-vdW": [0.94, 0.95, 2.1, 3.9, 5.2], "RPBE": [1.19, 1.19, -0.3, 1.9, 3.5], "bonds_at_the_saddle": "Mo–Cl 3.07 Å", "log10_prefactor": 12.3}, {"step": "MoOCl3* → MoOCl3(g)", "times": "2/3", "rev-vdW-DF2": [3.14, 3.14, -13.4, -7.7, -3.8], "r²SCAN+rVV10": [3.37, 3.37, -15.8, -9.7, -5.5], "optB88-vdW": [3.08, 3.08, -12.7, -7.2, -3.3], "RPBE": [1.42, 1.42, 4.9, 7.4, 9.1], "log10_prefactor": 19.9}, {"step": "MoO* → Mo(s) + O*, as at a kink, with no saddle by assumption", "times": "1/3", "values": "as above"}, {"step": "3/4 Mo5Si3(s) → 5/4 Mo3Si(s) + Si*", "times": "0.1067", "reaction_energy_eV": {"rev-vdW-DF2": 0.75, "r²SCAN+rVV10": 0.87, "optB88-vdW": 0.73, "RPBE": 0.77}}, {"step": "1/2 Mo(s) + Si* → 1/2 MoSi2(s)", "times": "2/3", "values": "as above"}, {"step": "5/7 MoSi2(s) → 1/7 Mo5Si3(s) + Si*", "times": "0.56", "reaction_energy_eV": {"rev-vdW-DF2": 0.59, "r²SCAN+rVV10": 0.69, "optB88-vdW": 0.53, "RPBE": 0.58}}]}, "by_thermodynamics": {"about": "Each reactant's most favourable overall reaction by itself or with the film, whatever its rate, among the calculated solids and this network's gases, by rev-vdW-DF2's free energy at 300 °C.", "MoO2Cl2": {"reaction": "3/2 MoSi2(s) + MoO2Cl2(g) → 1/2 Mo5Si3(s) + SiO2(s) + 1/2 SiCl4(g)", "electronic energy, and free energy at 200, 300 and 400 °C with each gas at 1 bar, in eV": {"rev-vdW-DF2": [-4.23, -3.56, -3.43, -3.3], "r²SCAN+rVV10": [-4.87, -4.19, -4.06, -3.94], "optB88-vdW": [-4.54, -3.86, -3.73, -3.61], "RPBE": [-3.18, -2.5, -2.37, -2.25]}, "agreement": "The functionals agree on the sign at 300 °C, where they differ by up to 1.69 eV, or 50% of its mean size."}, "SiH3Cl": {"reaction": "SiH3Cl(g) → 3/4 Si(s) + 1/4 SiCl4(g) + 3/2 H2(g)", "electronic energy, and free energy at 200, 300 and 400 °C with each gas at 1 bar, in eV": {"rev-vdW-DF2": [-0.21, -0.53, -0.59, -0.65], "r²SCAN+rVV10": [-0.18, -0.5, -0.56, -0.62], "optB88-vdW": [-0.17, -0.5, -0.56, -0.62], "RPBE": [-0.01, -0.33, -0.39, -0.45]}, "agreement": "The functionals agree on the sign at 300 °C, where they differ by up to 0.20 eV, or 38% of its mean size."}}, "decomposition_in_the_gas": {"method": "Single points in Gaussian bases in our DFT code, on PBE0-D3(BJ) structures, for the single steps that a search with the learned potential OrbMol-v2 found likeliest. Saddles have transition-state theory's rates, and bonds that break without one a ceiling, from rejoining at every collision. The rates are for 10 Pa of the vapour in 100 Pa of N2, and are forward ones alone, so less is lost where the products rejoin. Surfaces, chains and routes of several steps aren't counted, and can be far faster. Against 5 measured rates of silanes' and aluminium alkyls' eliminations at high pressure, the rates were off by a mean factor of 18.1 in ωB97M-V, 19.8 in PBE0-D3(BJ) and 86.0 in r²SCAN-D4. As free-energy barriers, in ωB97M-V, 8 differences between them of over 0.2 eV (0.68 on average) were 29% off, and 100% had the right sign. So ωB97M-V missed our pass mark (tenfold, with differences under 50% off and 85% right in sign). No transition metal's rate was checked, nor the slowing at low pressure. These rates aren't in the simulation.", "MoO2Cl2": {"fastest_at_400_°C": "MoO2Cl2 → MoO2Cl + Cl", "log10 of a ceiling on the calculated channels' forward rate per second at 200, 300 and 400 °C": {"ωB97M-V": [-27.8, -20.4, -15.4], "PBE0-D3(BJ)": [-28.8, -21.3, -16.1], "r²SCAN-D4": [-30.6, -22.7, -17.2], "ωB97M(2)": [-29.0, -21.4, -16.2], "CCSD(T)": [-27.8, -20.5, -15.4]}}, "SiH3Cl": {"fastest_at_400_°C": "SiH3Cl → SiHCl + H2", "log10 of the calculated channels' forward rate per second at 200, 300 and 400 °C": {"ωB97M-V": [-16.1, -11.2, -7.7], "PBE0-D3(BJ)": [-14.9, -10.2, -6.9], "r²SCAN-D4": [-14.4, -9.8, -6.6], "ωB97M(2)": [-17.2, -12.1, -8.5], "CCSD(T)": [-16.5, -11.5, -8.0]}}}}, "simulated_growth": {"about": "Simulated every 25 °C. Growth is the metal's atoms a nm² in the last cycle, and counts from 0.15. It's unlimited, as in chemical vapour deposition, if it's over 30 or if a dose of the precursor by itself still deposits over a quarter as much after 200 to 1,900 s of it, on the shared steps, which lack any traps or routes that this cycle's add. That deposit may then still be changing, by tenfold or more. What one reactant deposits otherwise is named at about that share, and etching is a net loss of the metal. Such rates assume an endless supply of gas. Self-limited growth needn't be saturated, since the cycle may clear the residues that stop a reactant by itself. A window is where growth is self-limited, the metal's share of the deposit is within 9 at.% of the film's, the precursor doesn't go on depositing with its residues, and no foreign solid is named. One is named only if it's favoured at the end of every dose (in unlimited growth, of the precursor's), among the elements and the incomplete set of compounds, nearly all binary, that were calculated. The face also has to hold over one atom a nm² of each of its foreign elements, even if only in whole ligands, so a solid may be favoured within a window too. Of several, the one that gains most for each of its atoms is named, though another may be more stable. Where the cycles swing, and no solid passes that test in all of them, one that passes it in over half of them is named. All four functionals put every checked deposition from a halide, a carbonyl or RuO4 too far uphill, by about half of its enthalpy's mean size, so a lack of growth, or etching, may be false even where they agree.", "doubt": "SiO leaves as fast as its vapour pressure in the model allows at 550 to 650 °C in rev-vdW-DF2; 550 to 650 °C in optB88-vdW; 425 to 500 °C in RPBE. That rate is an upper bound, and the pressure can be several powers of ten off, so any etching, onset or end of growth there is unsure. Near or below the simulated amounts of O* and Si*, DFT's layers rebuild the face or react, so their saturation is unsure, and a real face may go on reacting.", "rev-vdW-DF2": {"outcomes": {"50 to 550 °C": "no growth of MoSi2, with solid SiO2 favoured", "575 to 625 °C": "self-limited growth, with solid SiO2 favoured", "650 °C": "self-limited growth, with solid SiO2 favoured; a dose converts or removes nearly all of the main solid within reach, so the amounts may depend on that assumed depth"}, "°C": [100, 150, 200, 250, 300, 350, 400], "Mo in a cycle": [0, 0.011, 0, 0, 0, 0, 0], "Si in a cycle": [0, 0.022, 0, 0, 0, 0, 0], "Mo from the precursor alone": [0.011, 0, 0, 0, 0, 0, 0], "still_changing_in_the_last_cycle": "175 °C", "earlier_cycles_that_did_grow_where_the_last_doesn't,_if_ten_or_more": {"100 °C": 13, "200 °C": 11}, "where_the_layer_swings_from_cycle_to_cycle_so_that_the_last_ones'_mean_is_given": "550 °C", "at_400_°C_where_the_cycles_give_no_growth": {"left_on_each_nm2": {"O*": 15, "Si*": 6.6, "SiO*": 3.5}}}, "r²SCAN+rVV10": {"outcomes": {"50 to 650 °C": "no growth of MoSi2, with solid SiO2 favoured"}, "°C": [100, 150, 200, 250, 300, 350, 400], "Mo in a cycle": [0.014, 0, 0, 0.021, 0, 0, 0], "Si in a cycle": [0, 0, 0.0071, 0.043, 0, 0, 0], "Mo from the precursor alone": [0.0056, 0.014, 0, 0, 0, 0, 0], "still_changing_in_the_last_cycle": "125, 200 and 250 °C", "at_400_°C_where_the_cycles_give_no_growth": {"left_on_each_nm2": {"O*": 15, "SiO*": 5.6, "Si*": 0.49}}}, "optB88-vdW": {"outcomes": {"50 to 575 °C": "no growth of MoSi2, with solid SiO2 favoured", "600 to 650 °C": "self-limited growth, with solid SiO2 favoured"}, "°C": [100, 150, 200, 250, 300, 350, 400], "Mo in a cycle": [0, 0, 0, 0, 0, 0, 0], "Si in a cycle": [0, 0.016, 0, 0, 0, 0, 0], "Mo from the precursor alone": [0.017, 0, 0, 0, 0, 0, 0], "still_changing_in_the_last_cycle": "75 and 175 °C", "earlier_cycles_that_did_grow_where_the_last_doesn't,_if_ten_or_more": {"100 °C": 11, "225 °C": 11}, "at_400_°C_where_the_cycles_give_no_growth": {"left_on_each_nm2": {"O*": 15, "SiO*": 4.8, "Si*": 2.8}}}, "RPBE": {"outcomes": {"50 to 425 °C": "no growth of MoSi2, with solid SiO2 favoured", "450 to 500 °C": "self-limited growth, off the film's composition, with solid SiO2 favoured", "525 °C": "no growth of MoSi2, with solid SiO2 favoured", "550 °C": "etching, with solid SiO2 favoured", "575 °C": "etching", "600 °C": "no growth of MoSi2", "625 to 650 °C": "self-limited growth, off the film's composition; a dose converts or removes nearly all of the main solid within reach, so the amounts may depend on that assumed depth"}, "°C": [100, 150, 200, 250, 300, 350, 400], "Mo in a cycle": [0.016, 0, 0, 0, 0, 0.026, 0.025], "Si in a cycle": [-0.0087, 0, 0, 0.021, 0.087, 0.052, 0.05], "Mo from the precursor alone": [0.013, 0, 0, 0, 0, 0, 0], "still_changing_in_the_last_cycle": "100 and 325 to 400 °C", "earlier_cycles_that_did_grow_where_the_last_doesn't,_if_ten_or_more": {"125 °C": 12}, "where_the_layer_swings_from_cycle_to_cycle_so_that_the_last_ones'_mean_is_given": "525 °C", "at_400_°C_where_the_cycles_give_no_growth": {"left_on_each_nm2": {"O*": 13, "SiO*": 5.5, "Si*": 0.17, "H*": 0.14}, "most_limiting_step": "SiO* → SiO(g), in the dose and purge of SiH3Cl. Its barrier on the bare face is 1.97 eV. Made ten times faster both ways, it raises the growth a few cycles later from 0.023 to 0.056, the most of 12 tried that pile up no residue. Over the last 20 of 200 more cycles the mean growth is 0.21 with that haste, and 0.021 without. The gas's vapour pressure may be what limits it."}}, "rev-vdW-DF2, if every adsorbate crowds every other": {"50 to 600 °C": "no growth of MoSi2, with solid SiO2 favoured", "625 °C": "self-limited growth, with solid SiO2 favoured", "650 °C": "self-limited growth, with solid SiO2 favoured; a dose converts or removes nearly all of the main solid within reach, so the amounts may depend on that assumed depth"}, "rev-vdW-DF2, if a metal atom can join or leave the film with one halogen, as at a kink": {"50 to 550 °C": "no growth of MoSi2, with solid SiO2 favoured", "575 to 625 °C": "self-limited growth, with solid SiO2 favoured", "650 °C": "self-limited growth, with solid SiO2 favoured; a dose converts or removes nearly all of the main solid within reach, so the amounts may depend on that assumed depth"}}, "one_simulated_cycle": {"about": "Cycle 33 of rev-vdW-DF2's simulation at 575 °C, on each nm². Only the largest amounts are given.", "doses": [{"dose": "MoO2Cl2", "gases_given_off_less_taken_up": {"MoO2Cl2(g)": -0.27, "SiCl2(g)": 0.23, "SiO(g)": 0.15, "MoOCl2(g)": 0.024, "MoO2Cl(g)": 0.017}, "left_after_its_purge": {"Si*": 15, "O*": 14, "SiO*": 0.62}, "change_in_solids": {"MoSi2(s)": 0.23}}, {"dose": "SiH3Cl", "gases_given_off_less_taken_up": {"H2(g)": 2.5, "SiH3Cl(g)": -1.8, "SiCl2(g)": 0.67, "HCl(g)": 0.49, "SiO(g)": 0.32}, "left_after_its_purge": {"Si*": 16, "O*": 14, "SiO*": 0.21}, "change_in_solids": {}}]}, "simulated_window_up_to_400_°C": {"rev-vdW-DF2": "none", "r²SCAN+rVV10": "none", "optB88-vdW": "none", "RPBE": "none", "agreement": "No functional has one.", "rev-vdW-DF2, if every adsorbate crowds every other": "none", "rev-vdW-DF2, if the steps whose tops weren't found have no barrier": "none", "rev-vdW-DF2, if a metal atom can join or leave the film with one halogen, as at a kink": "none"}}